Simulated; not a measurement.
{"formula": "BiVO4", "space_group": "Pbcn", "property": "infrared spectrum", "method": {"name": "r²SCAN, from the harmonic vibrations at Γ and the Born charges", "program": "dft", "known_error": "In our tests of r²SCAN on 200 measured infrared and Raman lines of 41 crystals, half of the frequencies were within 1.6% and nine in ten within 7%, soft ones worst, but no intensity was compared with a measurement."}, "notes": ["By symmetry, the optical modes are 8Ag + 10B1g + 8B2g + 10B3g, seen in Raman spectra alone; 9B1u + 7B2u + 9B3u, seen in infrared spectra alone; and 8Au, seen in neither.", "The lines are at their harmonic, transverse frequencies. Stability away from Γ wasn't calculated. Intensities are areas, averaged over directions and for a mole of the formula as it's written. A relative one has the largest as 100, and is null where symmetry forbids the line. Brackets give the direction of the field that is absorbed. Only the main shares of the kinetic energy are given. A line with no motion named may still stretch bonds.", "The values leave out spin–orbit coupling.", "The remaining notes are on the crystal's structure and ground state.", "A real form can lie above another if it is made at high pressure or temperature. DFT can also misrank two forms, as r²SCAN puts rutile above anatase, and hcp Co above bcc.", "With spin–orbit coupling a gap in r²SCAN is usually too narrow, so it needn't be nearer the real one than the gap without."], "caution": "Some of these results are doubtful; see the notes after them.", "structure": {"cell": {"a": 5.023, "b": 11.979, "c": 5.307}, "sites": [["Bi", "4c", 0, 0.1148, 0.25], ["V", "4c", 0, 0.3935, 0.25], ["O", "8d", 0.1467, 0.3076, 0.0436], ["O", "8d", 0.2442, 0.0343, 0.9154]], "relaxed_in": "r²SCAN", "starting_structure": "a measured one from the Crystallography Open Database"}, "values": {"infrared_active_lines": 25, "strongest_line_cm-1": 638, "its_intensity_km_per_mol": 1571, "total_intensity_km_per_mol": 7420, "highest_polar_longitudinal_frequency_cm-1": 901, "lines": [{"frequency_cm-1": 19, "symmetry": "B1u (∥ c)", "relative_intensity": 6, "raman_active": false, "kinetic_energy": "Bi 73%, O 18%"}, {"frequency_cm-1": 33, "symmetry": "B3u (∥ a)", "relative_intensity": 0, "raman_active": false, "kinetic_energy": "Bi 87%"}, {"frequency_cm-1": 53, "symmetry": "B1g", "relative_intensity": null, "raman_active": true, "kinetic_energy": "Bi 68%, O 16%, V 16%"}, {"frequency_cm-1": 59, "symmetry": "B3g", "relative_intensity": null, "raman_active": true, "kinetic_energy": "Bi 95%"}, {"frequency_cm-1": 64, "symmetry": "B1g", "relative_intensity": null, "raman_active": true, "kinetic_energy": "Bi 94%"}, {"frequency_cm-1": 72, "symmetry": "B3g", "relative_intensity": null, "raman_active": true, "kinetic_energy": "Bi 81%"}, {"frequency_cm-1": 79, "symmetry": "Au", "relative_intensity": null, "raman_active": false, "kinetic_energy": "Bi 87%"}, {"frequency_cm-1": 84, "symmetry": "B1u (∥ c)", "relative_intensity": 24, "raman_active": false, "kinetic_energy": "O 38%, Bi 36%, V 27%", "motion": "shifts VO₄ groups"}, {"frequency_cm-1": 91, "symmetry": "Ag", "relative_intensity": null, "raman_active": true, "kinetic_energy": "Bi 93%"}, {"frequency_cm-1": 95, "symmetry": "B3u (∥ a)", "relative_intensity": 4, "raman_active": false, "kinetic_energy": "O 59%, V 33%", "motion": "stretches Bi–O"}, {"frequency_cm-1": 104, "symmetry": "B2u (∥ b)", "relative_intensity": 29, "raman_active": false, "kinetic_energy": "O 39%, Bi 34%, V 27%", "motion": "shifts VO₄ groups"}, {"frequency_cm-1": 106, "symmetry": "B3g", "relative_intensity": null, "raman_active": true, "kinetic_energy": "O 43%, V 41%, Bi 16%", "motion": "shifts VO₄ groups"}, {"frequency_cm-1": 110, "symmetry": "B1g", "relative_intensity": null, "raman_active": true, "kinetic_energy": "O 38%, V 32%, Bi 30%"}, {"frequency_cm-1": 119, "symmetry": "B3u (∥ a)", "relative_intensity": 12, "raman_active": false, "kinetic_energy": "O 86%"}, {"frequency_cm-1": 128, "symmetry": "B2g", "relative_intensity": null, "raman_active": true, "kinetic_energy": "Bi 95%"}, {"frequency_cm-1": 148, "symmetry": "B3u (∥ a)", "relative_intensity": 24, "raman_active": false, "kinetic_energy": "O 55%, Bi 26%, V 18%", "motion": "stretches Bi–O"}, {"frequency_cm-1": 151, "symmetry": "B1g", "relative_intensity": null, "raman_active": true, "kinetic_energy": "O 92%", "motion": "turns VO₄ groups"}, {"frequency_cm-1": 153, "symmetry": "B3g", "relative_intensity": null, "raman_active": true, "kinetic_energy": "O 78%, V 17%"}, {"frequency_cm-1": 156, "symmetry": "Ag", "relative_intensity": null, "raman_active": true, "kinetic_energy": "O 85%", "motion": "turns VO₄ groups"}, {"frequency_cm-1": 158, "symmetry": "B1u (∥ c)", "relative_intensity": 0, "raman_active": false, "kinetic_energy": "O 88%", "motion": "turns VO₄ groups"}, {"frequency_cm-1": 171, "symmetry": "Au", "relative_intensity": null, "raman_active": false, "kinetic_energy": "O 88%", "motion": "turns VO₄ groups"}, {"frequency_cm-1": 175, "symmetry": "B1u (∥ c)", "relative_intensity": 0, "raman_active": false, "kinetic_energy": "O 57%, V 31%", "motion": "shifts VO₄ groups"}, {"frequency_cm-1": 181, "symmetry": "Au", "relative_intensity": null, "raman_active": false, "kinetic_energy": "O 46%, V 45%", "motion": "shifts VO₄ groups"}, {"frequency_cm-1": 185, "symmetry": "B3g", "relative_intensity": null, "raman_active": true, "kinetic_energy": "O 94%", "motion": "turns VO₄ groups"}, {"frequency_cm-1": 186, "symmetry": "B3u (∥ a)", "relative_intensity": 2, "raman_active": false, "kinetic_energy": "O 89%", "motion": "turns VO₄ groups"}, {"frequency_cm-1": 188, "symmetry": "B2g", "relative_intensity": null, "raman_active": true, "kinetic_energy": "O 56%, V 39%", "motion": "shifts VO₄ groups"}, {"frequency_cm-1": 189, "symmetry": "Ag", "relative_intensity": null, "raman_active": true, "kinetic_energy": "O 60%, V 38%", "motion": "shifts VO₄ groups"}, {"frequency_cm-1": 212, "symmetry": "B1u (∥ c)", "relative_intensity": 4, "raman_active": false, "kinetic_energy": "O 93%", "motion": "turns VO₄ groups"}, {"frequency_cm-1": 214, "symmetry": "B1g", "relative_intensity": null, "raman_active": true, "kinetic_energy": "O 65%, V 34%", "motion": "shifts VO₄ groups"}, {"frequency_cm-1": 223, "symmetry": "B2u (∥ b)", "relative_intensity": 0, "raman_active": false, "kinetic_energy": "O 99%", "motion": "turns VO₄ groups"}, {"frequency_cm-1": 244, "symmetry": "B2g", "relative_intensity": null, "raman_active": true, "kinetic_energy": "O 82%, V 18%", "motion": "turns VO₄ groups"}, {"frequency_cm-1": 267, "symmetry": "B1u (∥ c)", "relative_intensity": 20, "raman_active": false, "kinetic_energy": "O 83%, V 17%", "motion": "bends VO₄ groups"}, {"frequency_cm-1": 281, "symmetry": "B3g", "relative_intensity": null, "raman_active": true, "kinetic_energy": "O 76%, V 23%", "motion": "stretches Bi–O"}, {"frequency_cm-1": 296, "symmetry": "B3u (∥ a)", "relative_intensity": 0, "raman_active": false, "kinetic_energy": "O 79%, V 21%", "motion": "bends VO₄ groups"}, {"frequency_cm-1": 302, "symmetry": "Au", "relative_intensity": null, "raman_active": false, "kinetic_energy": "O 97%", "motion": "bends VO₄ groups"}, {"frequency_cm-1": 306, "symmetry": "B1g", "relative_intensity": null, "raman_active": true, "kinetic_energy": "O 82%, V 17%", "motion": "turns VO₄ groups"}, {"frequency_cm-1": 314, "symmetry": "B2u (∥ b)", "relative_intensity": 4, "raman_active": false, "kinetic_energy": "O 91%", "motion": "bends VO₄ groups"}, {"frequency_cm-1": 342, "symmetry": "Ag", "relative_intensity": null, "raman_active": true, "kinetic_energy": "O 99%", "motion": "bends VO₄ groups"}, {"frequency_cm-1": 356, "symmetry": "Ag", "relative_intensity": null, "raman_active": true, "kinetic_energy": "O 99%", "motion": "bends VO₄ groups"}, {"frequency_cm-1": 359, "symmetry": "B2g", "relative_intensity": null, "raman_active": true, "kinetic_energy": "O 99%", "motion": "bends VO₄ groups"}, {"frequency_cm-1": 370, "symmetry": "B2g", "relative_intensity": null, "raman_active": true, "kinetic_energy": "O 99%", "motion": "bends VO₄ groups"}, {"frequency_cm-1": 380, "symmetry": "B3g", "relative_intensity": null, "raman_active": true, "kinetic_energy": "O 67%, V 33%", "motion": "bends VO₄ groups"}, {"frequency_cm-1": 380, "symmetry": "B3u (∥ a)", "relative_intensity": 0, "raman_active": false, "kinetic_energy": "O 81%, V 19%", "motion": "bends VO₄ groups"}, {"frequency_cm-1": 387, "symmetry": "B1g", "relative_intensity": null, "raman_active": true, "kinetic_energy": "O 71%, V 29%", "motion": "bends VO₄ groups"}, {"frequency_cm-1": 395, "symmetry": "B1u (∥ c)", "relative_intensity": 6, "raman_active": false, "kinetic_energy": "O 80%, V 19%", "motion": "bends VO₄ groups"}, {"frequency_cm-1": 400, "symmetry": "B1g", "relative_intensity": null, "raman_active": true, "kinetic_energy": "O 95%", "motion": "bends VO₄ groups"}, {"frequency_cm-1": 412, "symmetry": "B3g", "relative_intensity": null, "raman_active": true, "kinetic_energy": "O 94%", "motion": "bends VO₄ groups"}, {"frequency_cm-1": 414, "symmetry": "Au", "relative_intensity": null, "raman_active": false, "kinetic_energy": "O 90%", "motion": "bends VO₄ groups"}, {"frequency_cm-1": 415, "symmetry": "Ag", "relative_intensity": null, "raman_active": true, "kinetic_energy": "O 92%", "motion": "bends VO₄ groups"}, {"frequency_cm-1": 417, "symmetry": "B2u (∥ b)", "relative_intensity": 9, "raman_active": false, "kinetic_energy": "O 84%, V 16%", "motion": "bends VO₄ groups"}, {"frequency_cm-1": 418, "symmetry": "B2g", "relative_intensity": null, "raman_active": true, "kinetic_energy": "O 93%", "motion": "bends VO₄ groups"}, {"frequency_cm-1": 469, "symmetry": "Au", "relative_intensity": null, "raman_active": false, "kinetic_energy": "O 99%", "motion": "bends VO₄ groups"}, {"frequency_cm-1": 489, "symmetry": "B2u (∥ b)", "relative_intensity": 2, "raman_active": false, "kinetic_energy": "O 99%", "motion": "bends VO₄ groups"}, {"frequency_cm-1": 637, "symmetry": "B1u (∥ c)", "relative_intensity": 40, "raman_active": false, "kinetic_energy": "O 57%, V 43%", "motion": "stretches V–O antisymmetrically"}, {"frequency_cm-1": 638, "symmetry": "B3u (∥ a)", "relative_intensity": 100, "raman_active": false, "kinetic_energy": "O 56%, V 43%", "motion": "stretches V–O antisymmetrically"}, {"frequency_cm-1": 681, "symmetry": "B3g", "relative_intensity": null, "raman_active": true, "kinetic_energy": "O 69%, V 30%", "motion": "stretches V–O antisymmetrically"}, {"frequency_cm-1": 682, "symmetry": "B1g", "relative_intensity": null, "raman_active": true, "kinetic_energy": "O 70%, V 30%", "motion": "stretches V–O antisymmetrically"}, {"frequency_cm-1": 700, "symmetry": "B2u (∥ b)", "relative_intensity": 58, "raman_active": false, "kinetic_energy": "O 78%, V 22%", "motion": "stretches V–O"}, {"frequency_cm-1": 725, "symmetry": "Ag", "relative_intensity": null, "raman_active": true, "kinetic_energy": "O 79%, V 20%", "motion": "stretches V–O"}, {"frequency_cm-1": 741, "symmetry": "B2g", "relative_intensity": null, "raman_active": true, "kinetic_energy": "O 84%, V 16%", "motion": "stretches V–O"}, {"frequency_cm-1": 766, "symmetry": "Au", "relative_intensity": null, "raman_active": false, "kinetic_energy": "O 89%", "motion": "stretches V–O"}, {"frequency_cm-1": 798, "symmetry": "B1u (∥ c)", "relative_intensity": 65, "raman_active": false, "kinetic_energy": "O 67%, V 33%", "motion": "stretches V–O antisymmetrically"}, {"frequency_cm-1": 805, "symmetry": "B1g", "relative_intensity": null, "raman_active": true, "kinetic_energy": "O 66%, V 33%", "motion": "stretches V–O antisymmetrically"}, {"frequency_cm-1": 815, "symmetry": "B3u (∥ a)", "relative_intensity": 41, "raman_active": false, "kinetic_energy": "O 67%, V 33%", "motion": "stretches V–O antisymmetrically"}, {"frequency_cm-1": 822, "symmetry": "B3g", "relative_intensity": null, "raman_active": true, "kinetic_energy": "O 67%, V 33%", "motion": "stretches V–O antisymmetrically"}, {"frequency_cm-1": 865, "symmetry": "B2u (∥ b)", "relative_intensity": 20, "raman_active": false, "kinetic_energy": "O 90%", "motion": "stretches V–O"}, {"frequency_cm-1": 887, "symmetry": "Ag", "relative_intensity": null, "raman_active": true, "kinetic_energy": "O 83%, V 16%", "motion": "stretches V–O"}, {"frequency_cm-1": 891, "symmetry": "Au", "relative_intensity": null, "raman_active": false, "kinetic_energy": "O 79%, V 20%", "motion": "stretches V–O"}, {"frequency_cm-1": 897, "symmetry": "B2g", "relative_intensity": null, "raman_active": true, "kinetic_energy": "O 83%, V 17%", "motion": "stretches V–O"}]}, "ground_state": {"method": "r²SCAN", "program": "dft", "energy_above_hull_meV_per_atom": 8, "magnetic_order": "none"}, "notes_on_the_results": {"notes": ["The Born charges, as means over directions and each element's atoms, are 5.35 for Bi, 4.46 for V and −2.45 for O.", "The polar mode at 19 cm⁻¹ is so soft that a small error in the forces would move it far.", "The lowest vibration at Γ, at 19 cm⁻¹, is too near zero to tell whether the crystal would distort.", "The remaining notes are on the crystal's structure and ground state.", "The crystal lies 8 meV per atom above another structure of this formula, one from the Materials Project in space group I4_1/a.", "Without spin–orbit coupling, a wide gap in r²SCAN of an oxide of Bi is typically within about 10% of the measured edge of absorption."]}, "run_times": {"this_property": ["r²SCAN DFPT Γ-point phonons, permittivity and Born charges with their ground state (24 atoms, 48 k-points, further k-points of its own for the field's response): 6.5 min on 16 vCPUs (Intel Xeon).", "r²SCAN DFPT Γ-point phonons with their ground state (24 atoms, 192 k-points): 4.4 min on 16 vCPUs (Intel Xeon).", "Together these used 2.9 vCPU-hours."]}}